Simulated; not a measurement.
{"formula": "AgHfO(AsO4)", "space_group": "C2/c", "property": "point defect", "of": {"defect": "O vacancy", "site": ["O", "4e", 0, 0.0709, 0.25]}, "method": {"name": "HSE06 supercell at one k-point, with the atoms held where r²SCAN left them after a search in PBEsol, and corrected for its size", "program": "VASP 6.6.1, with our DFT code for the band gap and the permittivities, and pydefect 0.10.1 for the correction", "known_error": "Seven anion vacancies' levels were 0.5 eV from measured ones on average."}, "notes": ["Charges from +2 to 0 were calculated, in a supercell of 80 atoms whose images lie 10.7 Å apart. There, at one mean-value k-point, away from Γ, VASP relaxed nine defect structures with PBEsol, and then, with r²SCAN, the best at each charge that the defect held. A relaxation stops, often at its first step in the second functional, once it is predicted to gain under 4 meV more in the first or 8 meV in the second, and that gain is counted. One that runs out of steps may have up to 50 meV left. The size correction (after Kumagai and Oba) uses a static permittivity of 11.1 to 19.3 by axis. Of three sites it is on the one that is lowest at a charge of +2, by 0.45 and 0.46 eV in PBEsol. Its other charges were started only there, and on another site its levels may differ.", "Only the nearest neighbours are listed, so longer bonds may be left out.", "The remaining notes are on the crystal's structure and ground state.", "r²SCAN puts Cu's and Ag's filled d levels too high, so such a compound's gap is typically 0.8 to 1.5 eV too narrow, and can close."], "caution": "Some of these results are doubtful; see the notes after them.", "structure": {"cell": {"a": 7.156, "b": 8.985, "c": 7.628, "beta": 115.67}, "sites": [["Ag", "4e", 0, 0.3226, 0.25], ["Hf", "4a", 0, 0, 0], ["As", "4e", 0, 0.6762, 0.25], ["O", "4e", 0, 0.0709, 0.25], ["O", "8f", 0.0878, 0.2169, 0.6196], ["O", "8f", 0.1858, 0.4387, 0.9025]], "relaxed_in": "r²SCAN", "starting_structure": "a calculated one from the Alexandria database"}, "values": {"host_band_gap_eV": 3.71, "stable_charges": [2, 1, 0], "further_charges_may_be_stable": true, "transition_levels": [{"charges": "+2/+1", "above_valence_band_eV": 2.72, "below_conduction_band_eV": 0.99}, {"charges": "+1/0", "above_valence_band_eV": 2.82, "below_conduction_band_eV": 0.89}]}, "ground_state": {"method": "r²SCAN", "program": "our DFT code", "energy_above_hull_meV_per_atom": 22, "magnetic_order": "none"}, "notes_on_the_results": {"notes": ["The perfect crystal gains by a distortion that a defect or a carrier set off in another calculation, so it is probably unstable at 0 K, and these numbers are for the undistorted form.", "VASP then ran HSE06 on three of the defect's structures and on the perfect cell, with the atoms held. Those are the states that were stable in r²SCAN or might become so, and the hybrid hasn't tested any other charge. The valence-band top is the perfect cell's highest level, moved by r²SCAN's step from its k-point to the true top, and the gap of 3.7 eV is HSE06's by our DFT code. These values leave out spin–orbit coupling, which narrows the ground state's gap by 0.05 eV.", "As the Fermi level rises through the gap, the defect's charge goes from +2 to +1, then 0. (+2/+1) lies 2.72 eV above the valence-band top and 0.99 eV below the conduction-band bottom. (+1/0) lies 2.82 eV above the valence-band top and 0.89 eV below the conduction-band bottom. No negative state was found to be stable in the gap.", "Counting from the valence-band top, the study from r²SCAN's energies, in the same gap, has (+2/+1) at 2.56 eV; (+1/0) at 2.67 eV.", "At a charge of +2, its 2 nearest Hf (at first 2.01 Å away) move about 0.35 Å outwards, and its nearest Ag (at first 2.26 Å away) moves about 0.1 Å inwards. At a charge of +1, with one unpaired electron and 38% of the atoms' spin on one Ag, its 2 nearest Hf (at first 2.01 Å away) move about 0.2 Å outwards, and its nearest Ag (at first 2.26 Å away) moves about 0.65 Å inwards. At a charge of 0, one Ag atom nearby moves 1.0 Å towards the site, and then has 6 O at 2.71 to 3.25 Å and 2 Hf at 2.81 Å.", "No run was made at a negative charge, since the search stops where PBEsol shows no level of the defect's own for more electrons, so such a state isn't ruled out.", "The charge +1 is stable by only 0.05 eV, which is within this method's error, so it may not be stable at all. HSE06 often makes so wide a gap too narrow, by a few tenths of an eV or, in the widest, by over 2 eV, so levels may lie further from one edge or both than is given, and one just inside the true gap may be missed."]}, "run_times": {"this_property": ["Our DFT code, r²SCAN single point (16 atoms, 45 k-points): 16 s on 4 vCPUs (Intel Xeon).", "Our DFT code, HSE06 single point (16 atoms, 45 k-points): 82 s on 16 vCPUs (Intel Xeon).", "Our DFT code, r²SCAN single point with band energies (16 atoms, 100 k-points, bands at 4 k-points): 27 s on 4 vCPUs (Intel Xeon).", "Our DFT code, r²SCAN DFPT Γ-point phonons, permittivity and Born charges with their ground state (16 atoms, 84 k-points, further k-points of its own for the field's response): 2.4 min on 16 vCPUs (Intel Xeon).", "pydefect, finite-size charge corrections, 11 runs: 1 to 3 s each on 4 vCPUs, summing to 26 s.", "Its runs, timed or not, include those on the perfect crystal, and the semilocal search for the defect's structures."]}}